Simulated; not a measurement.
{"formula": "SrPdAl6", "space_group": "P4/mmm", "property": "optical response and colour of a metal", "method": {"name": "r²SCAN", "program": "dft", "known_error": "In our tests on 21 metals, its reflectance near 633 nm missed the measured one by 4 percentage points in the median, but by 19 to 28 in copper, TiN and AuAl₂, and in an earlier test by 38 in VN."}, "notes": ["The spectrum is that of independent particles, without local fields or spin–orbit coupling. The free electrons' damping isn't calculated, but taken as 0.1 eV. The transitions between bands are smeared by 0.1 eV, and their lifetimes, which would smooth peaks and dips, are left out.", "A reflectance is a flat surface's at normal incidence, and the colour is that of its mirror reflection in daylight. They and ε are means over polarisations. The film is free-standing and has that mean ε, and the sunlight is AM1.5G. The sphere is far smaller than the wavelength, and a value for a range is a mean over photon energy. The dip is the lowest clear local minimum from 390 to 750 nm, and its place is only rough.", "The lowest plasmon is taken as the first energy at which ε₁ rises through zero with an ε₂ under 2, or under 5 if that zero is sharp. The strongest peak of energy loss can lie far higher. Over 8 eV ε₁ often grazes zero, so the plasmon can be many eV wide, and another zero could have counted. Its energy hasn't been tested against measurement."], "structure": {"cell": {"a": 4.343, "c": 8.468}, "sites": [["Sr", "1a", 0, 0, 0], ["Pd", "1b", 0, 0, 0.5], ["Al", "2h", 0.5, 0.5, 0.1527], ["Al", "4i", 0, 0.5, 0.3364]], "relaxed_in": "r²SCAN", "starting_structure": "a calculated one from the Alexandria database"}, "values": {"unscreened_plasma_energy_of_free_electrons_eV": 5.02, "least_unscreened_plasma_energy_over_polarisations_eV": 3.97, "polarisation_of_plasmon_and_onset": "across c", "lowest_plasmon_eV": 14.21, "interband_onset_eV": null, "reflectance_percent": {"450 nm": 58, "550 nm": 55, "633 nm": 50, "650 nm": 50}, "permittivity_at_633_nm": {"ε1": 3.9, "ε2": 19}, "dip_in_reflectance": {"wavelength_nm": 660, "reflectance_percent": 49}, "interband_ε2": {"0.5 eV": 38, "0.75 eV": 30, "1 eV": 32, "1.25 eV": 27, "1.5 eV": 20, "2 eV": 20, "3 eV": 17, "5 eV": 4.5}, "colour_CIELAB": {"L*": 79, "a*": -2, "b*": -3, "C*": 4}, "sunlight_absorbed_by_an_opaque_piece_percent": 40, "daylight_through_a_10_nm_film_percent": 20, "width_of_hyperbolic_range_eV": 0.0, "absorption_of_a_small_sphere_in_water_um2_per_um3": {"400 to 700 nm": 13, "700 to 1350 nm": 6.1}, "mean_interband_ε2_from_800_to_2500_nm": 29}, "ground_state": {"method": "r²SCAN", "program": "dft", "energy_above_hull_meV_per_atom": 0, "magnetic_order": "none"}, "notes_on_the_results": {"notes": ["The free electrons' plasma energy is 5.02 eV (5.5 across c and 4.0 along c). The plasmon is given for light polarised across c, where the crystal conducts best. That polarisation's ε₁ first rises through zero at 1.74 eV, but with an ε₂ of 18 that is too damped to count as a plasmon. The lowest zero that is sharp, or has little loss, is the plasmon at 14.21 eV.", "Up to 8 eV, the mean ε₂ of the transitions between bands has a local peak of 23 at 2.3 eV. For light polarised across c, the ε₂ of the transitions between bands is already over 1 at 0.3 eV, the lowest energy that is looked at, so no onset is given. A clear window, in which it stays under 1 just above the plasmon, is looked for only where the plasmon lies under 5 eV.", "At 633 nm, depending on the polarisation, it reflects 51% across c and 47% along c, a contrast of 4 points.", "The absorption of a small sphere of it in water has no strong, clear peak between 0.5 and 5 eV, but rises to 102 μm² per μm³ by 5 eV. The sphere's plasmon needs ε₁ near −3.5 and a small ε₂.", "From 2.49 eV to 3.07 eV, ε₁ is negative for one polarisation and positive for another, and that is the widest of several such stretches. But to count as hyperbolic it has to be larger in size than ε₂ in both, and no such range is 0.05 eV wide. Within that stretch it comes nearest at 2.68 eV, where ε is −6.5 + 21i across c and 1.6 + 18i along c."]}, "run_times": {"this_property": ["r²SCAN single point with independent-particle optics (8 atoms, 384 k-points, 57 empty bands, k·p interpolation between the k-points): 4.6 min on 4 vCPUs (AMD EPYC)."]}}